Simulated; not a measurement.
{"what": "Decomposition of CH2CCO in the gas", "formula": "C3H2O", "about": "The first step by which one uncharged molecule falls into two, in the gas, which competes with atomic layer deposition. Routes of several steps, chains of radicals, reactions between molecules and those on surfaces weren't searched, and any of them can be far faster. The molecule is a precursor, a co-reactant or a possible by-product of a cycle that deposits a conductor, and may never have been made. Formulas show which atoms are joined, and no multiple bonds.", "method": {"program": "The DFT code, in Gaussian basis sets, with all electrons and scalar relativity (X2C), but for the values that are marked as in plane waves.", "search": "The learned potential OrbMol-v2 searched each species' shapes, conformers and spins. It also ranked the breaking of every bond outside a ring, and the usual eliminations, in which an atom or group moves through a ring of up to six to another that then leaves. It sought the saddles of up to six with low products. DFT followed the loss of each ligand from a metal, and what the potential found likeliest of the rest. Retro-ene steps, those that break two bonds of a ring, and most within one alkyl group weren't searched.", "structures": "The lowest few forms of each low spin, and the saddles, were relaxed in PBE0-D3(BJ), which also gave the harmonic vibrations. That used x2c-TZVPPall on C and H, and the energies' basis on other atoms.", "energies": "Single points on those structures, each with a search for lower electronic states, in x2c-TZVPPall (quadruple zeta from K on) with added diffuse functions, and with no counterpoise correction. Open shells are unrestricted, and so is a singlet where that lowers it. Each species has the spin that is lowest in ωB97M-V, which is the main method, and a saddle has the molecule's. ωB97M(2) is a double hybrid, which can fail badly for a partly filled d shell.", "CCSD(T)": "On restricted Hartree–Fock orbitals, in x2c-TZVPPall, plus MP2's change on going to x2c-QZVPPall with added diffuse functions. Hf to Hg instead have cc-pwCVTZ-PP and cc-pwCVQZ-PP, with core potentials. The valence is correlated, with any shells just under it. It isn't extrapolated to a complete basis.", "plane_waves": "Four functionals that are used on metals' surfaces are shown for comparison, and enter no rate. They are PAW single points on the same structures and spins, with 10 Å or more between periodic images, and cutoffs centred on 510 or 570 eV. RPBE has no dispersion, and optB88-vdW is close kin to rev-vdW-DF2, so their agreement shows little.", "thermal_terms": "An ideal gas of rigid rotors with unscaled harmonic vibrations, in one conformer. The entropy of modes under about 100 cm⁻¹ is damped by Grimme's formula. All the methods share these terms, and the spin–orbit shift.", "charges_and_bond_orders": "Intrinsic charges come from the DFT code's own form of intrinsic atomic orbitals, and bond orders are Wiberg–Mayer indices in similar orbitals.", "rates": "A channel with a saddle has transition-state theory's rate, with no tunnelling. One without is a rough ceiling, as no path was calculated: the equilibrium constant, times the rate at which its products would rejoin at every collision of hard spheres 5 Å across. That ceiling and kT/h cap every channel. A barrier to rejoining, a change of spin or the need to line up can make the real rate lower by powers of ten. Each is then slowed to 100 Pa of N2 by Lindemann and Hinshelwood's formula, with strong collisions and harmonic states. They're forward rates alone, and an error of 10 kJ/mol changes one 8-fold at 300 °C. The shared entropies' error can be tenfold too, and isn't in the spread."}, "check_against_measurements": "On 36 measured main-group bond enthalpies (nearly all to H, halogens or alkyls, and none of them to Ga or In), ωB97M-V is off by a mean of 10 kJ/mol (3.1%), and passes the marks that were set beforehand. Those had too few cases like this molecule's fastest channel to check it. Against 5 measured rates of silanes' and aluminium alkyls' eliminations at high pressure, the rates were off by a mean factor of 18.1 in ωB97M-V, 19.8 in PBE0-D3(BJ) and 86.0 in r²SCAN-D4. As free-energy barriers, in ωB97M-V, 8 differences between them of over 0.2 eV (0.68 on average) were 29% off, and 100% had the right sign. So ωB97M-V missed our pass mark (tenfold, with differences under 50% off and 85% right in sign). No transition metal's rate was checked, nor the slowing at low pressure.", "searched": {"starts_of_the_molecule": 24, "channels_ranked_by_the_learned_potential": 4, "saddles_sought": 0, "saddles_that_it_found": 0}, "doubts": ["A molecule with a ring or a multiple bond often falls apart fastest by a shift of hydrogen, a retro-ene step or its ring's opening, which the total lacks."], "channels": [{"reaction": "CH2CCO → CH2C + CO", "how": "a covalent bond breaks", "products_less_the_molecule": {"enthalpy_at_298_K_kJ_per_mol": {"ωB97M-V": 160.9, "PBE0-D3(BJ)": 226.8, "r²SCAN-D4": 234.6, "ωB97M(2)": 167.0, "CCSD(T)": 162.5}, "agreement": "They agree on its sign, and span 74 kJ/mol, or 46% of ωB97M-V's.", "the_same_in_plane_waves": {"rev-vdW-DF2": 232.4, "r²SCAN+rVV10": 234.6, "optB88-vdW": 224.4, "RPBE": 215.2}, "PBE0-D3(BJ)_entropy_at_298_K_and_1_bar_J_per_mol_K": 147}, "ceiling_on_the_forward_rate_at_300_°C": {"log10_per_s_in_100_Pa_of_N2": {"ωB97M-V": -1.8, "PBE0-D3(BJ)": -6.6, "r²SCAN-D4": -7.2, "ωB97M(2)": -2.2, "CCSD(T)": -1.9}, "in_ωB97M-V": {"at_high_pressure": {"log10_per_s": 3.1, "Arrhenius_energy_kJ_per_mol": 160, "log10_of_the_prefactor_per_s": 17.7}, "log10_of_the_share_of_10_Pa_of_this_reactant_that_this_step_alone_would_split_at_equilibrium": -1.5}}}], "these_channels_together": {"conditions": "10 Pa of the vapour in 100 Pa of N2. In ωB97M-V at 300 °C the fastest is CH2CCO → CH2C + CO, which has only a ceiling. It's for single molecules, with no oligomer counted.", "fastest_of_them_at_300_°C": "the same in every method", "log10_of_the_ceiling_on_the_forward_rate_per_s": {"100 °C": {"ωB97M-V": -9.0, "PBE0-D3(BJ)": -17.1, "r²SCAN-D4": -18.0, "ωB97M(2)": -9.7, "CCSD(T)": -9.2}, "200 °C": {"ωB97M-V": -4.6, "PBE0-D3(BJ)": -10.7, "r²SCAN-D4": -11.5, "ωB97M(2)": -5.1, "CCSD(T)": -4.7}, "300 °C": {"ωB97M-V": -1.8, "PBE0-D3(BJ)": -6.6, "r²SCAN-D4": -7.2, "ωB97M(2)": -2.2, "CCSD(T)": -1.9}, "400 °C": {"ωB97M-V": 0.1, "PBE0-D3(BJ)": -3.8, "r²SCAN-D4": -4.3, "ωB97M(2)": -0.2, "CCSD(T)": 0.0}}, "spread_across_methods_in_powers_of_ten": {"100 °C": 9.0, "200 °C": 6.9, "300 °C": 5.5, "400 °C": 4.5}, "°C_at_which_the_ceiling_on_the_forward_rate_reaches_0.01_per_s": {"ωB97M-V": 290, "PBE0-D3(BJ)": 490, "r²SCAN-D4": 515, "ωB97M(2)": 310, "CCSD(T)": 295}, "°C_at_which_CH2CCO → CH2C + CO_alone_would_split_1%_of_10_Pa_of_its_reactant_at_equilibrium": {"ωB97M-V": 260, "PBE0-D3(BJ)": 475, "r²SCAN-D4": 505, "ωB97M(2)": 280, "CCSD(T)": 265}}, "species": [{"species": "CH2CCO", "spin_in_ωB97M-V": "singlet", "in_PBE0-D3(BJ)": {"bond_lengths_Å": {"C–H": [1.09], "C–C": [1.29, 1.32], "C–O": [1.16]}, "dipole_moment_D": 2.52, "highest_filled_level_eV": -6.85, "orbital_gap_eV": 4.07, "zero_point_energy_kJ_per_mol": 98.6, "entropy_at_298_K_J_per_mol_K": 275, "atoms_Å": "C 0.000 0.000 0.000; H 0.985 0.456 0.065; H -0.105 -0.978 0.467; C -0.999 0.606 -0.609; C -2.231 0.629 -0.993; O -3.300 0.818 -1.411"}}, {"species": "CH2C", "spin_in_ωB97M-V": "singlet", "in_PBE0-D3(BJ)": {"bond_lengths_Å": {"C–C": [1.29], "C–H": [1.09]}, "atoms_Å": "C 0.000 0.000 0.000; C 1.065 -0.589 -0.430; H 1.206 -1.654 -0.266; H 1.828 -0.023 -0.959"}}, {"species": "CO", "spin_in_ωB97M-V": "singlet", "in_PBE0-D3(BJ)": {"bond_lengths_Å": {"C–O": [1.12]}, "atoms_Å": "C 0.000 0.000 0.000; O -1.112 0.001 -0.160"}}], "relaxed_again_in_plane_waves": {"method": "From the same search, relaxed in rev-vdW-DF2 with the spin held, and with vibrations by finite differences. Its entropy is harmonic, at 1 bar, with softer modes raised to 50 cm⁻¹.", "species": [{"species": "CH2CCO", "in_rev-vdW-DF2": {"spin": "singlet", "entropy_at_298_K_J_per_mol_K": 274, "wavenumbers_cm⁻¹_(imaginary_as_negative)": "176 262 482 680 928 983 1044 1438 1702 2151 2987 3060"}}]}, "run_times": ["search over shapes, conformers and spins, with the learned potential OrbMol-v2, 3 runs (2 to 6 atoms): 9 to 16 s each on 4 vCPUs (AMD EPYC, Intel Xeon).", "rev-vdW-DF2 relaxations and vibrations in plane waves, in the DFT code (6 atoms): 373 s on 8 vCPUs (AMD EPYC).", "single points in four functionals in plane waves, in the DFT code, 4 runs (2 to 6 atoms): 57 to 134 s each on 8 vCPUs (AMD EPYC).", "PBE0-D3(BJ) relaxations and vibrations, in the DFT code, 3 runs (2 to 6 atoms): 9 to 49 s each on 4 vCPUs (AMD EPYC).", "single points in four functionals, with PBE0's charges and bond orders, in the DFT code, 3 runs (2 to 6 atoms): 7 to 34 s each on 4 vCPUs (AMD EPYC).", "survey of the ways to fall apart, with the learned potential OrbMol-v2 (6 atoms): 22 s on 4 vCPUs (AMD EPYC).", "CCSD(T) in a triple-zeta basis, and MP2 in a quadruple-zeta one, in the DFT code (6 atoms): 9 s on 8 vCPUs (AMD EPYC).", "CCSD(T) in a triple-zeta basis, and MP2 in a quadruple-zeta one, in the DFT code, 2 runs (2 to 4 atoms): 4 to 7 s each on 4 vCPUs (AMD EPYC)."]}